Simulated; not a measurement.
{"material": "rutile TiO₂ with 2 Al for Ti and 1 O vacancy in 8 formula units, in the lowest arrangement found, as a (110) film clamped to the lattice of IrO₂", "wanted": "its permittivity, soft modes and gap, as a capacitor's dielectric", "series": ["rutile TiO₂ with n times 2 Al for Ti and 1 O vacancy, in the lowest arrangement found, as a (110) film clamped to the lattice of IrO₂: the share changes", "rutile TiO₂ with 2 Al for Ti and 1 O vacancy in 8 formula units, in the lowest arrangement found, as a (110) film clamped to the lattice of an electrode: the electrode changes", "rutile TiO₂ with 2 Al for Ti and 1 O vacancy in 8 formula units, in the lowest arrangement found, as a (110) film strained towards the lattice of IrO₂: the share of the misfit changes", "rutile TiO₂ with 2 Al for Ti and 1 O vacancy in 8 formula units, in the lowest arrangement found, as a (hkl) film clamped to the lattice of IrO₂: the film's plane changes", "rutile TiO₂ with 2 M for Ti and 1 O vacancy in 8 formula units, in the lowest arrangement found, as a (110) film clamped to the lattice of IrO₂: M changes"], "method": "Plane-wave PAW DFT in VASP 6.6.1 (a patched build, r10), at 0 K and without spin, in a neutral periodic cell, Ti₆Al₂O₁₅. It has a cutoff of 600 eV, mostly the GW potentials, a correction for Pulay stress, and 16 k-points, moved a quarter of a step off Γ. The learned potential PET-MAD relaxed all 16 distinct arrangements of the added and missing atoms, and the film keeps the stress-free cell's. It then searched for distortions from 33 shaken starts, and PBEsol relaxed its lowest minimum. The arrangements had two searches, of which the second and longer favoured symmetric ones, and replaced the first only if PBEsol put it 3 meV per formula unit lower. As the cell repeats, its added Al atoms form endless sheets of sites under 4.7 Å apart. Each functional relaxed the atoms and the lattice itself, and went on downhill wherever a vibration at Γ was unstable, alone or with a strain, whose stiffness was taken from the learned potential. So only distortions with this cell's period were tried. The film is a bulk cell with no surfaces, which can stretch and shear out of its plane. Its strain is counted from the stress-free cell's lattice in the same functional, with the shear that its dopants' order gives it, and is positive in tension. The electrode gives only its lattice, which is relaxed in that functional without spin. The misfit is between the two crystals' lattices, each averaged to its ideal phase's symmetry. Force constants are by central differences: along all 66 directions in PBEsol, and along the soft and polar ones (12 in r²SCAN+rVV10 and 11 in the LDA) in the others, with PBEsol's between the rest. Optical permittivities and Born charges are by perturbation theory, which VASP doesn't have for meta-GGAs. So each permittivity that is labelled r²SCAN+rVV10 has that functional's structure and forces, but PBEsol's optical part and Born charges on that structure. For fields of 1 MV/cm, the atoms are relaxed at fixed strain under the field's forces on their zero-field Born charges, with the symmetry that the field leaves. Gaps are on a finer mesh through Γ. A hybrid's is for the r²SCAN+rVV10 structure, as PBEsol's gap there plus the hybrid's change from it on a coarse mesh. The dielectric-dependent hybrid is PBE0 with its share of exact exchange set to 1 over PBEsol's mean optical permittivity there.", "definitions": "Permittivities are relative and at fixed strain, for one domain with classical ions at 0 K, and have no part from moving walls, hopping defects or carriers. a, b and c are the conventional axes of the ideal rutile structure, as this cell deforms them. Where it shears them, values along a, b and c are along the three perpendicular directions that lie nearest to them. A mean is a third of the trace. A numerical range is for every force constant being 0.1 eV/Å² stiffer or softer, and a permittivity is given as over a value where a direction that carries a dipole is too flat to resolve. The permittivity between two fields is the change in electric displacement over the change in field, each applied to the relaxed cell. An axis's soft mode is the lowest transverse vibration that gives at least a tenth of the ions' permittivity along it, or else the one that gives most. Where several give about a tenth, a slight change in the forces can change which that is. Even with no strain, a film's plane can split equal vibrations, and so their share. A negative frequency is an imaginary one. A polar distortion is one that allows a polarisation which the ions on their ideal sites wouldn't, and may be only a dopant's off-centring. Shifts are from the nearest ideal sites, less the anions' mean shift. Their polarisation has no part from the electrons, and includes that of the atoms that move around a dopant or vacancy, which isn't ferroelectricity. Space groups hold within 0.012 Å, and coordinations are Hoppe's effective ones. A cell's framework is the bonds of the cations on Ti's sites, up to 1.3 times each one's mean length. The cell counts as its phase while it keeps most of the ideal framework's bonds, gains few others, and keeps roughly its shape, so it may be tilted, distorted, or rebuilt around a dopant.", "known_errors": ["Against measurements, where the first method is judged by marks that were set beforehand. In these checks alone, a cell with any polar distortion counts as having a 1/ε of 0, since none of the measured crystals is ferroelectric.", "1/ε of rutile, anatase, SnO₂ and GeO₂ at room temperature, in r²SCAN+rVV10, PBEsol and the LDA: 7 values are off by a mean 27%, 31% and 21%, or with signs −23%, −31% and −19% (mark 20%). That misses.", "1/ε of rutile, titanates and BaZrO₃ under 50 K, in r²SCAN+rVV10, PBEsol and the LDA: 6 values are off by a mean 32%, 49% and 31%, or with signs −27%, −49% and −2.7% (mark 20%). That misses.", "1/ε between undoped oxides or their axes, in r²SCAN+rVV10, PBEsol and the LDA: 20 changes are off by 23%, 24% and 26% of their mean size (mark 50%); the sign is right in 20, 20 and 20 of 20 (mark 80%). That passes. Scored again afterwards, with each polar cell's own permittivity: 20 changes are off by 24%, 26% and 26% of their mean size; the sign is right in 20, 19 and 20 of 20.", "1/ε with doping or alloying, in rutile, perovskites and MgO, where Al in rutile has only a sign, in r²SCAN+rVV10, PBEsol and the LDA: 7 changes are off by 132%, 122% and 136% of their mean size (mark 50%); the sign is right in 8, 5 and 7 of 10 (mark 80%). That misses. Scored again afterwards, with each polar cell's own permittivity: 7 changes are off by 62%, 72% and 63% of their mean size; the sign is right in 8, 6 and 7 of 10.", "Anatase's soft mode under strain, with no measurement on strained rutile, in r²SCAN+rVV10, PBEsol and the LDA: 3 changes are off by 113%, 121% and 62% of their mean size (mark 50%); the sign is right in 3, 3 and 3 of 3 (mark 100%). That misses.", "SrTiO₃'s permittivity between ±1 MV/cm at room temperature, from a fit that is probably extrapolated, and which of two directions in rutile a field lowers more, in r²SCAN+rVV10, PBEsol and the LDA: 1 value is off by 39%, 54% and 17%, or with signs 39%, 54% and 17% (mark 30%); the sign is right in 1, 1 and 1 of 1 (mark 100%). That misses.", "Undoped oxides' soft modes at room temperature, in r²SCAN+rVV10, PBEsol and the LDA: 11 values are off by a mean 17%, 27% and 15%, or with signs −14%, −27% and −9% (mark 15%). That misses.", "Lattice constants from rutile to RuO₂, IrO₂ and SnO₂, in r²SCAN+rVV10, PBEsol and the LDA: 6 changes are off by 10%, 17% and 16% of their mean size (mark 20%); the sign is right in 6, 6 and 6 of 6 (mark 100%). That passes.", "Undoped oxides' lattice constants at room temperature, in r²SCAN+rVV10, PBEsol and the LDA: 12 values are off by a mean 0.2%, 0.3% and 1.2%, or with signs −0.2%, −0.3% and −1.2% (mark 0.5%). That passes.", "Undoped oxides' optical permittivity, which for the first method is PBEsol's on its structure, in r²SCAN+rVV10, PBEsol and the LDA: 7 values are off by a mean 15%, 16% and 15%, or with signs 15%, 16% and 15% (mark 10%). That misses.", "Undoped oxides' gaps, mostly optical ones, in HSE06, the dielectric-dependent hybrid, r²SCAN+rVV10, PBEsol and the LDA: 18 values are off by a mean 8%, 6%, 29%, 42% and 40%, or with signs −2.6%, 3.0%, −29%, −42% and −40% (mark 10%); 11 changes are off by 38%, 20%, 38%, 48% and 43% of their mean size (mark 50%); the sign is right in 10, 11, 10, 9 and 10 of 11 (mark 80%). That passes.", "Undoped rutile TiO₂ is much too soft here. Its permittivity in r²SCAN+rVV10 is about 270 along a and 440 along c, against a measured 90 and 167 at room temperature, and 115 and 251 at 4 K (Samara and Peercy). So it probably turns polar too readily with strain or dopants. In PBEsol even the stress-free crystal distorts, by its vibration at (½, ½, ¼), which the real one doesn't.", "A ferroelectric cell's permittivity is that of one frozen domain. So a dopant or strain that makes it more polar can lower it here, and yet raise it at room temperature, by bringing the Curie point nearer. No such permittivity has a check against measurements.", "A finer k-mesh moved a soft mode's force constant by up to 0.1 eV/Å² in rutile, anatase and SrTiO₃, which is about 3% of a permittivity of 100, and 30% of one of 1,000. Equivalent axes can differ by as much. Four cases were repeated whole on finer meshes, which moved their gaps by under 1%.", "In the first 63 repeats in Quantum ESPRESSO, with other potentials, PBEsol's 1/ε differed by a median 3%. Soft crystals differed more: KTaO₃'s permittivity was about 330 here and 2,500 there, and BaO's 109 and 75.", "A doped cell is one arrangement, and not an average over them. So the arrangement, and the cell's shape, can decide the sign of a change, and of a trend with the share.", "The learned potential slightly favours polar forms. Of the first 135 cells that were searched again from another seed, two ended lower, by 1 and 4 meV per formula unit. "], "doubts": ["Some of these results are doubtful; see the notes after them."], "static_permittivity_normal_to_the_film": {"r²SCAN+rVV10": 31.4, "PBEsol": 29.9, "LDA": 32.5}, "static_permittivity_along_a_b_c": {"r²SCAN+rVV10": [34.6, 34.6, 37.9], "PBEsol": [35.8, 35.8, 37.3], "LDA": [37.9, 37.9, 38.7]}, "mean_static_permittivity": {"r²SCAN+rVV10": 35.7, "PBEsol": 36.3, "LDA": 38.1}, "principal_static_permittivities": {"r²SCAN+rVV10": [27.8, 37.7, 41.6], "PBEsol": [26.7, 40.5, 41.6], "LDA": [29.3, 42.0, 43.2]}, "optical_permittivity_along_a_b_c": {"PBEsol on the r²SCAN+rVV10 structure": [5.71, 5.71, 6.1], "PBEsol": [5.65, 5.65, 6.04], "LDA": [5.75, 5.75, 6.14]}, "normal to the film": {"static_permittivity's_numerical_range": {"r²SCAN+rVV10": [30.9, 31.9], "PBEsol": [29.5, 30.3], "LDA": [32.0, 33.1]}, "permittivity_between_fields_of_±1_MV_per_cm": {"r²SCAN+rVV10": 31.5, "PBEsol": 30.1, "LDA": 32.8}, "polarisation_gained_in_each_field_uC_per_cm2": {"r²SCAN+rVV10": [2.82, 2.59], "PBEsol": [2.67, 2.48], "LDA": [2.98, 2.66]}, "energy_stored_in_each_field_J_per_cm3": {"r²SCAN+rVV10": [1.42, 1.28], "PBEsol": [1.36, 1.23], "LDA": [1.52, 1.32]}}, "soft_mode_along_a_b_c_per_cm": {"r²SCAN+rVV10": [158, 158, 184], "PBEsol": [178, 178, 183], "LDA": [49, 49, 181]}, "its_share_of_the_ions'_permittivity": {"r²SCAN+rVV10": [0.1, 0.1, 0.4], "PBEsol": [0.12, 0.12, 0.3], "LDA": [0.11, 0.11, 0.4]}, "the_cell's_lowest_and_highest_optical_vibration_per_cm": {"PBEsol": [51, 849]}, "gap_eV": {"r²SCAN+rVV10": 2.61, "PBEsol": 2.24, "LDA": 2.22, "HSE06": 3.86, "dielectric-dependent hybrid": 3.85}, "dielectric-dependent_hybrid's_share_of_exact_exchange": 0.171, "space_group": {"r²SCAN+rVV10": "Cm, whose arrangement is itself polar", "PBEsol": "Cm, whose arrangement is itself polar", "LDA": "Cm, whose arrangement is itself polar"}, "a_b_c_A": {"r²SCAN+rVV10": [4.449, 4.449, 3.161], "PBEsol": [4.454, 4.454, 3.155], "LDA": [4.415, 4.415, 3.14]}, "angles_deg": {"r²SCAN+rVV10": [89.5, 89.5, 88.9], "PBEsol": [89.5, 89.5, 88.6], "LDA": [89.6, 89.6, 89.0]}, "volume_per_formula_unit_A3": {"r²SCAN+rVV10": 31.28, "PBEsol": 31.28, "LDA": 30.59}, "mean_polar_shift_of_Ti_along_a_b_c_A": {"r²SCAN+rVV10": [-0.03, -0.03, 0.153], "PBEsol": [-0.035, -0.035, 0.157], "LDA": [-0.03, -0.03, 0.15]}, "polarisation_of_the_ions'_shifts_by_formal_charges_uC_per_cm2": {"r²SCAN+rVV10": 22.9, "PBEsol": 24.0, "LDA": 23.0}, "as_a_film": {"normal_along_a_b_c": [0.71, 0.71, -0.01], "electrode's_a_c_A": {"r²SCAN+rVV10": [4.474, 3.161], "PBEsol": [4.472, 3.154], "LDA": [4.44, 3.14]}, "strain_of_a_c_that_sets_the_plane_percent": {"r²SCAN+rVV10": [-1.32, 7.01], "PBEsol": [-1.66, 7.02], "LDA": [-1.42, 7.26]}, "mean_stress_in_the_plane_GPa": {"r²SCAN+rVV10": 9.6, "PBEsol": 7.9, "LDA": 9.9}, "energy_over_the_stress-free_cell_meV_per_formula_unit": {"r²SCAN+rVV10": 125.3, "PBEsol": 113.6, "LDA": 131.4}}, "what_explains_them_in_r²SCAN+rVV10": {"by_element": {"Al": {"mean_bond_A": 1.893, "shortest_bond_A": 1.814, "coordination": 5.4, "largest_shift_A": 0.34, "mean_PBEsol_born_charge_along_a_b_c_e": [3.5, 3.5, 3.52]}, "Ti": {"mean_bond_A": 1.922, "shortest_bond_A": 1.785, "coordination": 4.8, "largest_shift_A": 0.43, "mean_PBEsol_born_charge_along_a_b_c_e": [5.28, 5.28, 5.7]}, "O": {"largest_shift_A": 0.29, "mean_PBEsol_born_charge_along_a_b_c_e": [-2.58, -2.58, -2.75]}}, "framework's_bonds": {"ideal": 45, "lost": 0, "new": 0}, "cations_on_the_sites_beside_each_anion_vacancy": ["Al Ti Ti"], "valence_edge": {"over_the_mean_potential_at_the_oxygen_cores_eV": 122.6, "elements'_shares": {"O": 0.98}}, "conduction_edge": {"over_the_mean_potential_at_the_oxygen_cores_eV": 125.2, "elements'_shares": {"Ti": 0.91, "O": 0.09}}}, "changes": {"from": "rutile TiO₂ with 2 Al for Ti and 1 O vacancy in 8 formula units, in the lowest arrangement found, as a (110) film at 0% biaxial strain", "1000 over the static permittivity normal to the film": {"r²SCAN+rVV10": -0.8, "PBEsol": -1.2, "LDA": 2.0, "methods_agree_on_the_sign": "no"}, "1000 over the mean static permittivity": {"r²SCAN+rVV10": 4.2, "PBEsol": 5.6, "LDA": 3.1, "methods_agree_on_the_sign": "yes"}, "the permittivity between fields of ±1 MV/cm normal to the film": {"r²SCAN+rVV10": 0.3, "PBEsol": 1.2, "LDA": -3.0, "methods_agree_on_the_sign": "no"}, "the gap, in eV": {"r²SCAN+rVV10": 0.04, "PBEsol": 0.07, "LDA": 0.08, "HSE06": 0.06, "dielectric-dependent hybrid": 0.07, "methods_agree_on_the_sign": "yes"}}, "r²SCAN+rVV10_structure": {"cell_A": [[4.491, 4.491, 0.049], [4.407, -4.407, 0.0], [-4.472, -0.065, -6.347]], "fractional_positions": {"Al": "0.3675 0.8678 0.7355; 0.8751 0.4001 0.8002", "Ti": "0.1023 0.6343 0.2686; 0.3180 0.2479 0.4957; 0.5833 0.0986 0.1972; 0.9788 0.9862 0.9724; 0.7272 0.7425 0.4850; 0.4614 0.4835 0.9670", "O": "0.3674 0.1733 0.7380; 0.3674 0.5647 0.7380; 0.0558 0.7541 0.5082; 0.4532 0.7563 0.5125; 0.1426 0.3262 0.2665; 0.1426 0.9403 0.2665; 0.1952 0.5019 0.0038; 0.8824 0.0861 0.7614; 0.8824 0.6753 0.7614; 0.6105 0.2591 0.5183; 0.6310 0.4259 0.2602; 0.2942 0.9887 0.9773; 0.6842 0.9938 0.9876; 0.6310 0.8342 0.2602; 0.8018 0.5092 0.0185"}}, "notes_on_the_results": {"doubts": ["Since the film keeps the shear of its dopants' order, lengths in its plane differ by up to 1.5% in r²SCAN+rVV10 from those of an unsheared film on that electrode, whose permittivity could differ by tens of percent.", "In r²SCAN+rVV10, PBEsol and the LDA the cell is polar, so its permittivity may be a frozen ferroelectric's, and far from that at room temperature."]}, "run_times": ["a search with the learned potential PET-MAD, 3 runs (12 to 23 atoms): 35 to 105 s each on 16 vCPUs (AMD EPYC, Intel Xeon).", "a search with the learned potential PET-MAD (23 atoms): 110 s on 32 vCPUs (Intel Xeon).", "PBEsol relaxation in VASP, 10 runs (12 to 23 atoms): 138 to 299 s each on 16 vCPUs (AMD EPYC, Intel Xeon).", "PBEsol forces on displaced atoms in VASP, 12 runs (23 atoms): 556 to 1,609 s each on 16 vCPUs (AMD EPYC, Intel Xeon).", "r²SCAN+rVV10 relaxation in VASP, 3 runs (12 to 23 atoms): 759 to 990 s each on 16 vCPUs (AMD EPYC).", "PBEsol permittivity and Born charges by perturbation theory in VASP, 3 runs (23 atoms): 815 to 1,410 s each on 16 vCPUs (AMD EPYC).", "r²SCAN+rVV10 forces on displaced atoms in VASP, 11 runs (23 atoms): 599 to 836 s each on 16 vCPUs (AMD EPYC).", "r²SCAN+rVV10 relaxation under constant forces in VASP, 2 runs (23 atoms): 1,126 to 1,501 s each on 16 vCPUs (AMD EPYC).", "r²SCAN+rVV10 levels on a fine mesh in VASP (23 atoms): 280 s on 16 vCPUs (Intel Xeon).", "PBEsol relaxation under constant forces in VASP, 2 runs (23 atoms): 196 to 274 s each on 16 vCPUs (AMD EPYC).", "PBEsol levels on a fine mesh in VASP, 3 runs (23 atoms): 196 to 267 s each on 16 vCPUs (AMD EPYC).", "LDA relaxation in VASP, 3 runs (12 to 23 atoms): 200 to 499 s each on 16 vCPUs (AMD EPYC, Intel Xeon).", "LDA forces on displaced atoms in VASP, 5 runs (23 atoms): 158 to 824 s each on 16 vCPUs (AMD EPYC, Intel Xeon).", "LDA permittivity and Born charges by perturbation theory in VASP (23 atoms): 738 s on 16 vCPUs (AMD EPYC).", "LDA relaxation under constant forces in VASP, 2 runs (23 atoms): 163 to 273 s each on 16 vCPUs (AMD EPYC, Intel Xeon).", "LDA levels on a fine mesh in VASP (23 atoms): 196 s on 16 vCPUs (AMD EPYC).", "HSE06 single point in VASP, 2 runs (23 atoms): 455 to 647 s each on 32 vCPUs (AMD EPYC).", "dielectric-dependent hybrid single point in VASP (23 atoms): 405 s on 32 vCPUs (Intel Xeon)."]}